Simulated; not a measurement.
{"step": "H2O2* → 2 OH*", "covered_by": "(MeCp)*, 3 in the cell, or 1.9 a nm²", "abbreviations": {"MeCp": "methylcyclopentadienyl, C6H7"}, "face": "Rh(111)", "about": "Part of a network of reactions for the thermal atomic layer deposition of Rh on itself. The slab was cut from the crystal at rev-vdW-DF2's lattice (a = 3.811 Å), and is 6.6 Å thick, with its lowest 50% of atoms held. In rev-vdW-DF2's tests of this slab with Cl, CO and an adatom, a finer k-mesh than the energies' moved an energy of adsorption by up to 0.01 eV (0.6%), a wider cell (where the site was the same) by 0.04 eV (2.1%), and more held layers by 0.06 eV (3.0%), where the percentages are of those energies' mean size. The clean slab has no moment in rev-vdW-DF2, but r²SCAN+rVV10 has a magnetic state that is 3 meV an atom lower, which isn't used.", "method": "Plane-wave PAW DFT in our DFT code. rev-vdW-DF2 made the structures and vibrations, from starts that learned potentials proposed, and r²SCAN+rVV10, optB88-vdW and RPBE are single points on those structures. optB88-vdW is close kin to rev-vdW-DF2, so their agreement shows little. RPBE has no dispersion, so it binds large fragments too weakly, to the slab and to each other. A star marks what is adsorbed. Energies are electronic, with no zero-point energy unless they say so. PET-MAD ran with D3 dispersion. The slab is Rh100, with its lowest 50 atoms held, in a cell of 1.57 nm² by 25 Å, with a dipole correction. Its k-mesh is 2×2 shifted for structures and 3×3 for energies, which are extrapolated from a Gaussian smearing of 0.2 eV. Each energy had a search for lower electronic states. rev-vdW-DF2's also tested for a magnet, and the other methods have spin only where it found one. In a bond or a structure the slab's atoms are marked (s) and the layer's (l), and z is from the slab's highest atom under the layer alone. Atoms count as bonded within 1.22 times the sum of their covalent radii plus 0.1 Å, and hollows of different stacking aren't told apart. Wavenumbers are with the slab held still, so by the reduced mass the stretch of a bond to one of its atoms is too low, by up to about half where that atom is much the lighter. The layer is held still too, so the stretch of a heavy atom's bond to one of its light atoms can be several times too low. The layer's copies are spectators, and whatever the equation names is added to them. Every structure has that same count, which stay whole on the slab but are arranged anew, and its energy is taken against the layer alone, as its own search arranged it, which needn't be the lowest way. What is added can squeeze the spectators into the rest of a small cell, which can cost more than on a wide face at this coverage. Only a metal atom that is added, bare or in a complex, may bond to spectators, and not if one of its ligands is their like. Any other bond to one counts as another species, and so as another step. Whether such a layer would form, or last at a process's temperature, isn't tested here. Each reactant and product is at its lowest found, in a cell of its own with the whole layer.", "the_layer_alone_in_rev-vdW-DF2": {"copies_by_their_bonds": {"C to 1 Rh (×5)": 3}}, "search": "The learned potential PET-MAD began 18 scans and 40 guesses with the bonds half made, tried tops in 64 further arrangements of the spectators, and refined the lowest. DFT tried 3 of its lowest paths, and a lower one may exist. Moves between sites, of the spectators too, are taken to be faster than the step.", "known_errors": ["Against 15 barriers of small molecules on Ru, Rh, Ir and NiAl, derived from measurements (three are those of functionals that match molecular beams, one of them RPBE), the mean absolute error was 0.41 eV (46% of the mean size) in rev-vdW-DF2, 0.50 (55%) in r²SCAN+rVV10, 0.35 (39%) in optB88-vdW and 0.16 (18%) in RPBE. On average rev-vdW-DF2 put the 7 from the gas 0.56 eV (77%) too low, the 5 splittings on the surface 0.29 eV (31%) too low and the 3 recombinations 0.28 eV (22%) too high. In rev-vdW-DF2, 29 differences between them of over 0.2 eV (0.87 on average) were 58% off, and 86% had the right sign. So rev-vdW-DF2 missed our pass mark (0.2 eV and 25%, with differences under 50% off and 85% right in sign). RPBE met it. Trends between faces are barely tested. No measured case had a halogen, a precursor or a large ligand, or was on Mo or a silicide.", "That check is of clean faces. Among spectators only two values were checked, water's binding among O on Ru and CO's barrier to burning among O on Rh (with 0.44 of a layer, against the measured 0.5), and the mean absolute error was 0.18 eV (20% of the mean size) in rev-vdW-DF2, 0.33 (37%) in r²SCAN+rVV10, 0.18 (21%) in optB88-vdW and 0.27 (30%) in RPBE. These are too few for a pass.", "A lower arrangement may exist. A fragment that is no step's reactant has seldom had such a start.", "Of 161 random states and tops on covered faces, a search twice as long from another seed found one lower by over 0.1 eV for 29 (18%), by 1.12 eV at most, and only a higher one for 25. It found one for 1 of the 2 that had none.", "In 14 random cases with no spin in the narrower cells, VASP's r²SCAN+rVV10 gave the saddles' heights over their two ends within 0.008 eV of this program's on average (1.0% of their mean size), and 0.04 eV at worst."], "outcome": "The top is a saddle that was converged on DFT's forces, with a negative curvature along its mode. DFT relaxations from its two sides gave the structures before and after it. Those could stop at 0.05 eV/Å, so either may be a shelf and no true minimum.", "top_above_the_reactants_eV": {"covered": {"rev-vdW-DF2": 0.05, "r²SCAN+rVV10": 0.12, "optB88-vdW": 0.02, "RPBE": -0.01, "range": "0.13 eV, of values near zero (0.10 eV without RPBE)"}}, "top_above_the_free_molecule_eV": {"covered": {"rev-vdW-DF2": -0.67, "r²SCAN+rVV10": -0.73, "optB88-vdW": -0.74, "RPBE": -0.04, "range": "0.70 eV, 128% of their mean size (0.07 eV without RPBE)", "signs": "agree"}, "clean": {"rev-vdW-DF2": -0.6, "r²SCAN+rVV10": -0.75, "optB88-vdW": -0.62, "RPBE": 0.03}}, "top_above_the_products_eV": {"covered": {"rev-vdW-DF2": 2.82, "r²SCAN+rVV10": 3.2, "optB88-vdW": 2.81, "RPBE": 2.46, "range": "0.74 eV, 26% of their mean size (0.39 eV without RPBE)"}, "clean": {"rev-vdW-DF2": 2.88, "r²SCAN+rVV10": 3.24, "optB88-vdW": 2.87, "RPBE": 2.46}}, "reaction_energy_eV": {"covered": {"rev-vdW-DF2": -2.77, "r²SCAN+rVV10": -3.08, "optB88-vdW": -2.79, "RPBE": -2.47, "range": "0.61 eV, 22% of their mean size (0.31 eV without RPBE)", "signs": "agree"}}, "rise_of_the_top_from_the_clean_face_eV": {"rev-vdW-DF2": -0.07, "r²SCAN+rVV10": 0.02, "optB88-vdW": -0.12, "RPBE": -0.07, "range": "0.14 eV, of values near zero (0.14 eV without RPBE)", "signs": "too near zero to tell"}, "rates": {"about": "By transition-state theory, at kT/h over the highest in free energy of the top and the two sides, with no tunnelling, diffusion or count of equivalent paths. Where two fragments meet, a constant is per site, and is to be multiplied by both coverages. The adsorbate's atoms vibrate harmonically on a rigid slab, with imaginary modes and those under 50 cm⁻¹ raised to that, which understates the entropy of what is loosely bound. They leave out the layer's own vibrations and the entropy of its arrangements.", "°C": [200, 300, 400], "forward": {"rev-vdW-DF2_zero_point_change_to_the_top_eV": -0.03, "rev-vdW-DF2_prefactor_over_the_top_at_300_°C_per_s": "8.6e+12", "log10_rate_constant_per_s": {"rev-vdW-DF2": [12.7, 12.8, 12.8], "r²SCAN+rVV10": [11.9, 12.2, 12.3], "optB88-vdW": [13.0, 13.0, 13.1], "RPBE": [13.0, 13.1, 13.1], "range": [1.1, 0.9, 0.8], "range_without_RPBE": [1.1, 0.8, 0.8]}}, "backward": {"rev-vdW-DF2_zero_point_change_to_the_top_eV": -0.03, "rev-vdW-DF2_prefactor_over_the_top_at_300_°C_per_s": "5.1e+13", "log10_rate_constant_per_s": {"rev-vdW-DF2": [-16.1, -10.8, -7.2], "r²SCAN+rVV10": [-20.1, -14.2, -10.0], "optB88-vdW": [-16.0, -10.8, -7.1], "RPBE": [-12.6, -7.9, -4.6], "range": [7.5, 6.3, 5.4], "range_without_RPBE": [4.1, 3.4, 2.9]}}, "from_the_gas": {"about": "Of an ideal gas that is trapped at every collision, and then either leaves or takes this step, on 15 sites a nm². It assumes a free way to where the path begins, which may be a ready hole in the layer, so the real chance may be orders of magnitude lower.", "collisions_per_site_and_s_at_10_Pa": [14000.0, 13000.0, 12000.0], "log10_chance_per_collision_if_the_way_in_is_free": {"rev-vdW-DF2": [0.0, 0.0, 0.0], "r²SCAN+rVV10": [0.0, 0.0, 0.0], "optB88-vdW": [0.0, 0.0, 0.0], "RPBE": [-2.8, -2.7, -2.5], "range": [2.8, 2.7, 2.5], "range_without_RPBE": [0.0, 0.0, 0.0]}}}, "in_rev-vdW-DF2": {"apart": {"H2O2*": "O to 1 Rh", "OH*": "O to 2 Rh"}, "along_the_path": {"before": {"eV_against_the_top_on_the_structures_mesh": -0.02, "parting_O1–O3_Å": 1.5, "bonded": "O to 1 Rh"}, "top": {"eV_against_the_top_on_the_structures_mesh": 0.0, "parting_O1–O3_Å": 1.63, "bonded": "O to 1 Rh"}, "after": {"eV_against_the_top_on_the_structures_mesh": -2.52, "parting_O1–O3_Å": 2.76, "bonded": "O to 1 Rh; O to 2 Rh"}}, "at_the_top": {"bonds_to_the_slab_Å": {"O1–Rh(s)": [2.12]}, "own_bonds_Å": {"O1–H2": 0.99, "O1–O3": 1.63, "O3–H4": 1.0}, "bader_charge_e": -0.21, "bader_charges_e": {"O1": -0.64, "H2": 0.55, "O3": -0.62, "H4": 0.51}, "work_function_eV": {"the_layer_alone": 3.85, "with_it": 4.07}, "wavenumbers_cm-1": "318i 60 86 119 173 332 359 588 1011 1181 3249 3448", "to_the_nearest_spectators_Å": ["O1–H(l) 2.43", "H4–H(l) 3.08", "O1–H(l) 3.41"], "structure_Å": "O1 0.00 0.00 1.97; H2 0.64 -0.75 2.07; O3 -1.23 -0.64 2.82; H4 -1.69 -1.06 2.05; Rh(s) -0.16 0.04 -0.15; H(l) -1.13 2.10 2.41; H(l) -4.75 -1.08 2.45; H(l) 2.52 2.26 2.45"}}, "notes": ["Some of the clean face's values are from a cell of another width.", "On the clean face, the saddle's mode hardly changes the reacting O–O distance, so it's mainly another motion, such as a turn, a slide or an approach to the slab."], "doubts": ["The barrier to getting through the layer from the gas has no estimate here, and may be what limits this step."], "run_times": ["a search for a fragment's layers with the learned potential PET-MAD (191 atoms): 3,828 s on 16 vCPUs (AMD EPYC).", "anneals by molecular dynamics, and relaxations with a learned potential, and not DFT (139 atoms): 109 s on one shared H100.", "relaxations with a learned potential, and not DFT (139 atoms): 2 s on one shared H100.", "rev-vdW-DF2 relaxation of a slab in our DFT code, 4 runs (139 atoms): 261 to 433 s each on 16 vCPUs (AMD EPYC).", "a run of our DFT code that needed more memory (139 atoms): 1,418 s on 16 vCPUs (AMD EPYC).", "rev-vdW-DF2 single point on a slab in our DFT code, with a search for lower electronic states (139 atoms): 635 s on 32 vCPUs (AMD EPYC).", "a search for a fragment's poses with the learned potential PET-MAD (104 atoms): 312 s on 16 vCPUs (Intel Xeon).", "a search for a step's saddles with the learned potential PET-MAD, 2 runs (104 to 143 atoms): 2,040 to 2,368 s each on 16 vCPUs (AMD EPYC, Intel Xeon).", "a search for a fragment's poses among spectators with the learned potential PET-MAD (143 atoms): 417 s on 16 vCPUs (AMD EPYC).", "rev-vdW-DF2 search for a saddle and its ends in our DFT code, with the learned potential PET-MAD choosing the steps (143 atoms): 2,959 s on 16 vCPUs (AMD EPYC).", "rev-vdW-DF2 single point on a slab in our DFT code, with a search for lower electronic states, 3 runs (139 to 143 atoms): 92 to 1,276 s each on 16 vCPUs (AMD EPYC, Intel Xeon).", "r²SCAN+rVV10 single point on a slab in our DFT code, with a search for lower electronic states, 2 runs (139 to 143 atoms): 309 to 1,041 s each on 16 vCPUs (AMD EPYC, Intel Xeon).", "optB88-vdW single point on a slab in our DFT code, with a search for lower electronic states, 2 runs (139 to 143 atoms): 191 to 456 s each on 16 vCPUs (AMD EPYC, Intel Xeon).", "RPBE single point on a slab in our DFT code, with a search for lower electronic states, 2 runs (139 to 143 atoms): 105 to 117 s each on 16 vCPUs (AMD EPYC).", "rev-vdW-DF2 force constants of an adsorbate by finite differences in our DFT code (143 atoms): 1,393 s on 16 vCPUs (Intel Xeon)."]}